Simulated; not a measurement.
{"material": "amorphous In₃₅Sn₃₃Zn₃₂ oxide", "family": "amorphous oxide semiconductors", "design": {"base": "In", "second": "Zn", "second_percent": 32, "third": "Sn", "third_percent": 33, "fourth": null, "fourth_percent": 0}, "nominal_atomic_percent": {"In": 13.97, "O": 60.08, "Sn": 13.17, "Zn": 12.77}, "method": "One cell of this glass, which learned potentials quenched from the melt and DFT then relaxed. One cell's values scatter about the glass's. Springs kept the hot anions from pairing. So fast a quench leaves more disorder than a real glass has, and the composition may really crystallise or unmix. VASP then calculated the cells in r²SCAN+rVV10 at one k-point, without spin. A cell counts as relaxed if no force is over 0.15 eV/Å. A learned potential proposes how the ions follow a strain or a field, and directions in which it slides are pinned. That can leave one cell's modulus a fifth too high. The moduli are Voigt's averages, an upper bound. Neighbours are counted within 1.32 times the cation's usual distance to its three nearest anions, and their means are over the cations. The mean bond length averages each kind of bond's median. The formation energy is from the elements' crystals and molecules, whose runs had their own cutoff and k-meshes, with no correction. The electrons' responses are plain r²SCAN's. The spectrum is of independent electrons on a finer mesh, with the empty bands raised by HSE06's shift. Tauc's line is fitted where α is 30,000 to 200,000 per cm, and no gap is given where it ends well below the cells' lowest transitions. The index is at 633 nm, from ε∞ in a finite field, with that spectrum's dispersion.", "check_against_measurements": {"summary": "Against measurements on dense films and bulk glasses of oxides and oxynitrides, this method's mean error, and its root-mean-square error in a change, were: density 1% low and 5% (45 cases); Young's modulus 18% low and 21% (29 cases); index 1% high and 3% (34 cases); dielectric constant κ 3% low and 37% (76 cases); Tauc gap 13% low and 23% (31 cases, and 1 with no value). Over amorphous materials of all sorts, they were 1% high and 2% for 50 bond lengths, and 1% high and 13% for 53 coordination numbers. No formation energy or thermal conductivity was compared.", "properties": {"density": {"bar": "met", "least_change_taken_as_resolved": "12%"}, "Young's modulus": {"bar": "missed, with an error in a change of 21% (23% among films), against a bar of 11% and 64% for predicting no change", "least_change_taken_as_resolved": "26%"}, "refractive index": {"bar": "missed, with an error in a change of 4.1% among films, against a bar of 3.5% and 19% for predicting no change", "least_change_taken_as_resolved": "7%"}, "dielectric constant κ": {"bar": "missed, with an error in a change of 37% (45% among films), against a bar of 15% and 90% for predicting no change", "least_change_taken_as_resolved": "57%"}, "mean bond length": {"bar": "missed, with an error in a change of 2.7% among films, against a bar of 2% and 22% for predicting no change", "least_change_taken_as_resolved": "4%"}, "mean coordination number": {"bar": "missed, with an error in a change of 13% (15% among films), against a bar of 10% and 69% for predicting no change", "least_change_taken_as_resolved": "17%"}}}, "atoms_in_the_cell": {"In": 14, "O": 60, "Sn": 13, "Zn": 13}, "density_g_per_cm3": 6.446, "youngs_modulus_gpa": 115.805, "mean_coordination": 5.175, "mean_bond_length_angstrom": 2.068, "formation_energy_ev_per_atom": -1.722, "bulk_modulus_gpa": 117.812, "shear_modulus_gpa": 43.335, "failures": [], "structure_from_the_learned_potential": {"cubic_cell_side_angstrom": 10.887, "positions_angstrom": {"In": [[2.635, 10.6, 6.507], [0.366, 2.816, 2.416], [3.005, 1.905, 9.455], [0.316, 10.501, 3.541], [1.703, 10.394, 0.179], [3.272, 4.651, 4.42], [3.166, 4.168, 1.355], [6.517, 7.229, 9.05], [5.435, 4.037, 9.772], [10.699, 3.598, 10.17], [5.298, 1.018, 1.145], [9.427, 0.568, 1.377], [7.814, 1.01, 9.04], [7.044, 9.036, 1.158]], "O": [[0.564, 8.354, 3.36], [8.818, 9.594, 2.173], [4.708, 0.879, 8.574], [9.666, 2.729, 0.929], [8.013, 7.495, 7.629], [10.606, 8.298, 8.593], [1.098, 1.159, 9.765], [9.711, 10.189, 5.014], [1.339, 3.501, 8.704], [10.392, 2.113, 6.04], [4.669, 5.456, 0.317], [2.724, 8.717, 1.753], [8.187, 6.889, 3.906], [3.567, 6.407, 7.965], [0.593, 10.645, 7.327], [5.861, 6.598, 5.646], [7.029, 9.235, 4.875], [9.188, 0.042, 10.296], [7.126, 2.824, 9.993], [3.7, 0.173, 0.088], [9.594, 2.467, 8.703], [3.086, 6.62, 4.901], [8.308, 10.348, 7.587], [2.704, 9.494, 9.266], [4.826, 4.32, 2.892], [9.563, 5.312, 9.398], [2.121, 10.773, 4.479], [6.674, 5.242, 8.695], [1.259, 3.757, 0.739], [6.967, 2.299, 7.44], [0.941, 6.145, 7.859], [4.071, 3.526, 8.2], [9.912, 1.394, 3.322], [4.21, 2.772, 0.122], [7.797, 5.136, 1.325], [4.828, 3.339, 5.376], [7.004, 1.291, 4.7], [4.684, 1.353, 3.287], [1.782, 4.204, 5.865], [7.534, 4.299, 4.089], [0.831, 0.602, 1.743], [5.79, 10.167, 2.304], [4.393, 8.888, 4.628], [6.798, 2.222, 1.978], [5.661, 7.384, 2.118], [5.39, 8.715, 7.808], [7.988, 7.882, 10.536], [5.147, 8.191, 10.448], [2.575, 6.134, 2.112], [10.522, 4.381, 3.695], [2.148, 6.999, 10.547], [4.633, 0.373, 5.929], [2.51, 8.567, 6.811], [10.196, 6.272, 1.536], [0.255, 8.906, 0.376], [6.412, 10.65, 10.444], [10.093, 7.71, 5.994], [2.445, 1.616, 7.267], [2.345, 3.143, 3.19], [9.095, 4.91, 6.601]], "Sn": [[3.883, 7.29, 0.881], [0.968, 7.432, 1.533], [6.104, 2.881, 3.776], [9.986, 9.483, 6.904], [8.984, 5.341, 2.977], [4.709, 9.967, 9.49], [5.676, 10.607, 4.277], [5.059, 2.071, 6.941], [9.804, 6.504, 7.667], [4.212, 7.552, 6.297], [0.418, 1.714, 7.803], [2.437, 4.749, 7.626], [1.871, 7.771, 8.662]], "Zn": [[8.921, 1.206, 5.034], [7.842, 3.238, 0.785], [8.919, 6.238, 0.048], [10.654, 3.951, 5.579], [5.993, 5.492, 1.904], [2.884, 1.448, 3.824], [2.669, 8.294, 3.798], [7.514, 5.645, 5.631], [7.078, 9.05, 6.758], [9.575, 9.066, 10.146], [9.33, 8.433, 4.103], [6.121, 7.683, 4.004], [8.1, 3.846, 8.156]]}}, "structure_relaxed_by_dft": {"cubic_cell_side_angstrom": 10.852, "positions_angstrom": {"In": [[2.601, 10.546, 6.469], [0.344, 2.811, 2.419], [2.985, 1.894, 9.425], [0.306, 10.362, 3.545], [1.733, 10.346, 0.242], [3.279, 4.622, 4.412], [3.156, 4.175, 1.352], [6.526, 7.187, 8.955], [5.43, 4.026, 9.716], [10.683, 3.609, 10.13], [5.3, 1.086, 1.106], [9.367, 0.612, 1.398], [7.799, 0.989, 9.02], [6.902, 9.011, 1.018]], "O": [[0.766, 8.307, 3.344], [8.642, 9.59, 2.098], [4.697, 0.889, 8.531], [9.648, 2.727, 0.913], [8.006, 7.431, 7.487], [10.603, 8.228, 8.634], [1.091, 1.087, 9.745], [9.627, 10.104, 4.989], [1.375, 3.446, 8.707], [10.336, 2.084, 6.055], [4.703, 5.456, 0.288], [2.788, 8.736, 1.641], [8.136, 6.94, 3.957], [3.585, 6.373, 7.979], [0.56, 10.541, 7.27], [5.822, 6.58, 5.656], [6.929, 9.231, 4.826], [9.116, 0.03, 10.321], [7.05, 2.752, 10.008], [3.709, 0.212, 0.067], [9.565, 2.432, 8.705], [3.096, 6.573, 4.907], [8.332, 10.285, 7.571], [2.711, 9.423, 9.281], [4.83, 4.317, 2.875], [9.536, 5.291, 9.404], [2.091, 10.763, 4.47], [6.682, 5.195, 8.616], [1.247, 3.788, 0.748], [6.984, 2.249, 7.406], [0.981, 6.044, 7.938], [4.097, 3.51, 8.136], [9.85, 1.352, 3.331], [4.187, 2.799, 0.114], [7.813, 5.159, 1.359], [4.841, 3.345, 5.367], [6.951, 1.279, 4.697], [4.646, 1.407, 3.248], [1.786, 4.165, 5.848], [7.524, 4.34, 4.121], [0.856, 0.609, 1.795], [5.748, 10.176, 2.253], [4.353, 8.861, 4.613], [6.825, 2.224, 1.986], [5.654, 7.382, 2.08], [5.373, 8.704, 7.761], [7.964, 7.851, 10.446], [5.174, 8.174, 10.382], [2.631, 6.139, 2.127], [10.479, 4.358, 3.703], [2.143, 6.921, 10.519], [4.607, 0.356, 5.911], [2.492, 8.518, 6.815], [10.189, 6.278, 1.58], [0.242, 8.895, 0.452], [6.392, 10.612, 10.365], [10.256, 7.553, 6.052], [2.407, 1.58, 7.256], [2.32, 3.171, 3.166], [9.096, 4.864, 6.6]], "Sn": [[3.899, 7.269, 0.835], [1.011, 7.399, 1.532], [6.122, 2.91, 3.774], [9.956, 9.325, 6.841], [8.973, 5.409, 3.042], [4.683, 9.943, 9.43], [5.568, 10.604, 4.211], [5.077, 2.054, 6.898], [9.832, 6.431, 7.68], [4.183, 7.513, 6.311], [0.398, 1.632, 7.803], [2.458, 4.699, 7.603], [1.86, 7.722, 8.654]], "Zn": [[8.875, 1.208, 5.058], [7.835, 3.282, 0.778], [8.929, 6.255, 0.09], [10.634, 3.918, 5.579], [6.0, 5.476, 1.885], [2.817, 1.443, 3.734], [2.682, 8.239, 3.781], [7.543, 5.756, 5.7], [7.039, 9.092, 6.732], [9.572, 9.049, 10.128], [8.656, 8.806, 3.873], [6.001, 7.593, 3.982], [8.11, 3.798, 8.084]]}}, "run_times": ["melt and quench on the learned potential PET-MAD-S 1.6 (with VASP's single points, to correct its pressure), 6 runs (98 to 103 atoms): 2,673 to 5,657 s each on 16 vCPUs (AMD EPYC, Intel Xeon).", "r²SCAN+rVV10 relaxation in VASP, 6 runs (98 to 103 atoms): 1,226 to 3,667 s each on 16 vCPUs (AMD EPYC, Intel Xeon).", "r²SCAN response to a field in VASP, 4 runs (98 to 100 atoms): 1,902 to 3,559 s each on 16 vCPUs (AMD EPYC).", "r²SCAN+rVV10 force constants in VASP, 4 runs (98 to 100 atoms): 1,201 to 2,265 s each on 16 vCPUs (AMD EPYC, Intel Xeon).", "r²SCAN+rVV10 elastic constants in VASP, 6 runs (98 to 103 atoms): 2,673 to 4,066 s each on 16 vCPUs (AMD EPYC, Intel Xeon).", "HSE06 levels in VASP, 4 runs (98 to 100 atoms): 193 to 428 s each on 16 vCPUs (AMD EPYC, Intel Xeon).", "r²SCAN optical spectrum in VASP, 4 runs (98 to 100 atoms): 1,778 to 2,118 s each on 16 vCPUs (AMD EPYC, Intel Xeon)."]}